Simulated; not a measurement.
{"formula": "CaLa2Pt4Ga3", "space_group": "P-4m2", "property": "Bader charges", "method": {"name": "r²SCAN, with Bader's analysis of the density", "program": "our DFT code", "known_error": "In our tests on over 100 crystals, our DFT code's and VASP's mean charges of an element differed by 0.01 e in the median, and by about 0.3 e at most, in perchlorates, where our DFT code's match a calculation with all the electrons."}, "notes": ["Sites are numbered by element in the order of the structure's list, and are given only where an element's atoms differ by 0.05 e or more.", "A Bader charge is not an oxidation state: in a salt it's usually smaller, and in an alloy it also counts how the atoms share the space.", "Our own script averages the atoms' charges, and gives any maximum of the density on a bond between two like atoms of a non-metal or metalloid to those atoms.", "Electrons between the atoms, as in an electride, count as an atom's unless the density has a maximum there.", "The values leave out spin–orbit coupling."], "values": {"mean_charges_e": {"Ca": 1.29, "La": 1.65, "Pt": -1.33, "Ga": 0.25}, "charges_of_unlike_sites_e": {"Pt1": -1.02, "Pt2": -1.05, "Pt3": -1.62, "Ga1": -0.11, "Ga2": 0.42}, "mean_basin_volumes_Å3": {"Ca": 12.6, "La": 22.0, "Pt": 25.9, "Ga": 16.1}}, "structure": {"cell": {"a": 4.293, "c": 11.316}, "sites": [["Ca", "1a", 0, 0, 0], ["La", "2g", 0, 0.5, 0.2697], ["Pt", "1c", 0.5, 0.5, 0.5], ["Pt", "1d", 0, 0, 0.5], ["Pt", "2g", 0, 0.5, 0.8407], ["Ga", "1b", 0.5, 0.5, 0], ["Ga", "2g", 0, 0.5, 0.6185]], "relaxed_in": "r²SCAN", "starting_structure": "a calculated one from the Alexandria database"}, "ground_state": {"method": "r²SCAN", "program": "our DFT code", "energy_above_hull_meV_per_atom": 91, "magnetic_order": "none"}, "run_times": {"this_property": ["Our DFT code, r²SCAN single point with Bader charges (10 atoms, 384 k-points): 59 s on 4 vCPUs (Intel Xeon)."]}}